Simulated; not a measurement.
{"formula": "BeTe", "space_group": "F-43m", "property": "surface energy and band edges", "of": {"face": "(2 1 1)", "terminations": ["half a plane of BeTe, with BeTe at 1.16 Å beneath it as cut", "half a plane of BeTe, with BeTe at 1.16 Å beneath it as cut"]}, "method": {"name": "r²SCAN on a slab", "program": "dft"}, "notes": ["The cut leaves half of one plane on each side, and a face that ends in a whole plane can have very different values.", "The cut breaks 10.2 Be–Te (2.45 Å) bonds per nm², for the two new faces together.", "The slab's two sides end in the same planes, but their atoms may lie differently, so its energy and stress are their means, and any pair of numbers has one for each.", "The slab is bare and stoichiometric. A learned potential (PET-OMat) chose its cut.", "The values leave out spin–orbit coupling.", "The remaining notes are on the crystal's structure and ground state.", "The gap in r²SCAN is typically 20 to 30% too narrow, by our tests.", "With spin–orbit coupling a gap in r²SCAN is usually too narrow, so it needn't be nearer the real one than the gap without."], "caution": "Some of these results are doubtful; see the notes after them.", "values": {"mean_surface_energy_J_per_m2": null, "ionisation_energy_eV": null, "electron_affinity_eV": null}, "structure": {"cell": {"a": 5.658}, "sites": [["Be", "4a", 0, 0, 0], ["Te", "4c", 0.25, 0.25, 0.25]], "relaxed_in": "r²SCAN", "starting_structure": "a calculated one from the Materials Project", "slab": {"atoms": 72, "thickness_A": 20.8, "surface_cell": {"a": 8.0, "b": 9.8, "gamma": 90.0}}}, "ground_state": {"method": "r²SCAN", "program": "dft", "energy_above_hull_meV_per_atom": 0, "magnetic_order": "none"}, "notes_on_the_results": {"notes": ["As cut, the slab has an electric field inside, from a polar cut or from charge that passes between its sides, and it wasn't relaxed. Another termination of this face needn't have one. Such a field tilts a slab's levels, and makes its energy depend on its thickness. So its figures are unreliable, and none is given as a value."], "on_the_method": {"known_error": "None applies, since it gives no value."}}, "run_times": {"this_property": ["The learned potential PET-OMat, first guess at the structure, which DFT may not use (2 atoms): 8 s on 4 vCPUs (AMD EPYC).", "The learned potential PET-OMat, screening and relaxations of candidate slabs, 4 runs (at most 128 atoms): from 19 s (1 face) to 77 s (7 faces) on 16 vCPUs, summing to 2.9 min.", "r²SCAN relaxation in a fixed cell (16 atoms, 12 k-points, cell with vacuum, 3 steps): 27 s on 4 vCPUs (AMD EPYC).", "r²SCAN relaxation in a fixed cell, 3 runs (cell with vacuum): from 16 s (22 atoms, 12 k-points, 3 steps) to 31 s (24 atoms, 9 k-points, 5 steps) on 16 vCPUs, summing to 68 s.", "r²SCAN single point, 10 runs: from 3 s (2 atoms, 285 k-points) to 58 s (32 atoms, 16 k-points, cell with vacuum) on 4 vCPUs, summing to 3.4 min.", "r²SCAN single point, 6 runs: from 8 s (2 atoms, 4,900 k-points) to 4.5 min (72 atoms, 42 k-points, cell with vacuum) on 16 vCPUs, summing to 11 min.", "r²SCAN single point with band energies, 2 runs (cell with vacuum): 22 s (22 atoms, 20 k-points, bands at 33 k-points) and 55 s (32 atoms, 16 k-points, bands at 17 k-points) on 16 vCPUs.", "r²SCAN single point with band energies, 2 runs (2 atoms, bands at 1 k-point): 1 s (6×6×6 k-mesh) and 1 s (5×5×5 k-mesh) on 4 vCPUs (AMD EPYC).", "HSE06 single point, 3 runs: from 3 s (2 atoms, 6×6×6 k-mesh) to 87 s (24 atoms, 9 k-points, cell with vacuum) on 16 vCPUs, summing to 2.4 min.", "Together these used 5.2 vCPU-hours.", "These runs were for 4 cuts of its faces together."]}}